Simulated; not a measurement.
{"formula": "CeRhIn5", "space_group": "P4/mmm", "property": "the elastic constants, and the bulk, shear and Young's moduli, in a hybrid", "method": {"name": "small strains in a hybrid, starting from the crystal as relaxed in r²SCANh", "program": "dft", "run_in": "r²SCANh", "as_run": ["There are no elastic constants in r²SCANh. It has moments and next to no gap there, and r²SCAN doesn't end in one state on the two k-meshes, so it can't correct for the coarse one."], "in_general": "The crystal is strained slightly along each independent direction, in the hybrid that relaxed it and its own magnetic order. Each cell's atoms are relaxed on a coarse k-mesh, and r²SCAN's change of stress on a fine one corrects for that, except in a magnetic or correlated insulator, or where a strain nearly closes r²SCAN's gap. The moduli are Hill's means at 0 K. The DFT code relaxes the crystal and each strained cell's atoms, and gives the stresses. Our own scripts combine them and fit the constants."}, "values": {"bulk_modulus_in_GPa": null, "shear_modulus_in_GPa": null, "Young's_modulus_in_GPa": null}, "structure": {"cell": {"a": 4.672, "c": 7.56}, "sites": [["Ce", "1a", 0, 0, 0], ["Rh", "1b", 0, 0, 0.5], ["In", "1c", 0.5, 0.5, 0], ["In", "4i", 0, 0.5, 0.3052]], "relaxed_in": "r²SCANh", "starting_structure": "a calculated one from the Materials Project"}, "notes_on_the_results": {"notes": ["There are no elastic constants in r²SCANh. It has moments and next to no gap there, and r²SCAN doesn't end in one state on the two k-meshes, so it can't correct for the coarse one."]}}